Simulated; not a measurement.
{"formula": "Sr2Pd2Ge", "space_group": "Fdd2", "property": "band gap", "method": {"name": "HSE06, without phonons or spin–orbit coupling", "program": "dft", "known_error": "In our tests HSE06 closed several narrow gaps, of up to 0.3 eV, and an optical one of 0.75 eV. A zero can also be false where the real crystal has a lower symmetry."}, "structure": {"cell": {"a": 10.353, "b": 15.76, "c": 5.863}, "sites": [["Sr", "16b", 0.0834, 0.2025, 0], ["Pd", "16b", 0.0911, 0.1268, 0.4974], ["Ge", "8a", 0, 0, 0.2716]], "relaxed_in": "r²SCAN", "starting_structure": "a calculated one, made by putting other elements into a structure from the Materials Project or the Crystallography Open Database and relaxing it with the learned potential PET-OMat"}, "values": {"band_gap_eV": 0.0}, "ground_state": {"method": "r²SCAN", "program": "dft", "energy_above_hull_meV_per_atom": 0, "band_gap_eV": 0.0, "magnetic_order": "none"}, "notes_on_the_results": {"notes": ["The valence and conduction bands overlap, by at least 0.12 eV."]}, "run_times": {"this_property": ["HSE06 single point with band energies (10 atoms, 75 k-points, bands at 9 k-points): 43 s on 16 vCPUs (AMD EPYC)."]}}